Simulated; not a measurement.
{"formula": "Er2S3", "space_group": "P2_1/m", "property": "relaxed structure and ground state", "method": {"name": "r²SCANh", "program": "our DFT code", "in_general": "The crystal is relaxed with density functional theory in our DFT code, a plane-wave PAW code, using r²SCANh, a hybrid of r²SCAN with a tenth of exact exchange, with spin. DFT starts from a learned potential's guess (PET-MAD or PET-OMat) where that lies near the starting structure, and from the starting structure too where the guess goes far. A few collinear magnetic orders are tried wherever a moment survives, and the relaxation keeps the starting symmetry unless such an order lowers it. All this is at 0 K, for perfectly ordered crystals, without zero-point energy, spin–orbit coupling, a Hubbard U or long-range dispersion forces. Here r²SCAN relaxes each crystal first and searches its magnetic orders. r²SCANh then relaxes it again on a coarser k-mesh, and its energy is corrected to the usual mesh by the change that r²SCAN shows between the two. That leaves an error of about 2 meV per atom in an insulator, and up to 20 in a metal. Where both functionals give a crystal no moments and a gap of over 0.15 eV, and r²SCAN shows that the coarser mesh displaces its structure, that is corrected in the same way.", "caveats": ["Holding 4f in the core can leave false steps in formation energy against La and Lu, which keep it in the valence. We haven't measured them in r²SCANh. A frozen 4f shell overstates the lanthanides' contraction. In our r²SCAN tests against measured cells, insulators' volumes were typically 2% too large with Pr or Nd and 1 to 2% too small with Dy to Tm, against 0.5% too large with Y, La or Lu.", "Our PAW files hold the 4f electrons of Er in the core, as those of a trivalent ion, so its 4f moments and levels are left out unless a method treats that shell by name."]}, "notes": ["Er is calculated as trivalent, with its 4f electrons held in the core, so their moment and levels are left out. Its PAW file is pslibrary's, regenerated by Quantum ESPRESSO 7.5's atomic code with an added f projector that was set by agreement with VASP.", "Holding 4f in the core can leave false steps in formation energy against La and Lu, which keep it in the valence. We haven't measured them in r²SCANh. A frozen 4f shell overstates the lanthanides' contraction. In our r²SCAN tests against measured cells, insulators' volumes were typically 2% too large with Pr or Nd and 1 to 2% too small with Dy to Tm, against 0.5% too large with Y, La or Lu."], "values": {"volume_Å3_per_atom": 23.03, "density_g_per_cm3": 6.21, "formation_energy_eV_per_atom": -2.431, "band_gap_eV": 2.37, "least_direct_gap_eV": 2.37, "magnetic_order_without_4f_moments": "none"}, "structure": {"cell": {"a": 10.068, "b": 3.973, "c": 17.47, "beta": 98.64}, "sites": [["Er", "2e", 0.0129, 0.25, 0.1005], ["Er", "2e", 0.3112, 0.25, 0.4797], ["Er", "2e", 0.3125, 0.25, 0.7793], ["Er", "2e", 0.3757, 0.25, 0.0701], ["Er", "2e", 0.67, 0.25, 0.7182], ["Er", "2e", 0.9514, 0.25, 0.3853], ["S", "2e", 0.1328, 0.25, 0.9691], ["S", "2e", 0.1815, 0.25, 0.3188], ["S", "2e", 0.2308, 0.25, 0.6274], ["S", "2e", 0.4479, 0.25, 0.9247], ["S", "2e", 0.4925, 0.25, 0.2321], ["S", "2e", 0.5486, 0.25, 0.5758], ["S", "2e", 0.79, 0.25, 0.8681], ["S", "2e", 0.8622, 0.25, 0.2173], ["S", "2e", 0.8844, 0.25, 0.5323]], "relaxed_in": "r²SCANh", "starting_structure": "a measured one from the Crystallography Open Database", "before_relaxation": {"space_group": "P2_1/m", "cell": {"a": 10.072, "b": 3.976, "c": 17.389, "beta": 98.66}, "sites": [["Er", "2e", 0.0132, 0.25, 0.1014], ["Er", "2e", 0.311, 0.25, 0.4794], ["Er", "2e", 0.313, 0.25, 0.7796], ["Er", "2e", 0.3755, 0.25, 0.07], ["Er", "2e", 0.6705, 0.25, 0.7188], ["Er", "2e", 0.9508, 0.25, 0.3849], ["S", "2e", 0.1331, 0.25, 0.9685], ["S", "2e", 0.1795, 0.25, 0.3171], ["S", "2e", 0.2321, 0.25, 0.6269], ["S", "2e", 0.4474, 0.25, 0.9244], ["S", "2e", 0.4925, 0.25, 0.2323], ["S", "2e", 0.5481, 0.25, 0.5762], ["S", "2e", 0.7892, 0.25, 0.8688], ["S", "2e", 0.863, 0.25, 0.2176], ["S", "2e", 0.8847, 0.25, 0.5335]]}}, "measured": ["Measured at an unlisted temperature: a = 10.072 Å, b = 3.976 Å, c = 17.389 Å and β = 98.66° (Journal of Alloys and Compounds 323, 91, 2001; COD 1526828). The relaxed volume is 0.4% larger. In the measured cell, the relaxed fractional coordinates put every atom within 0.04 Å of its measured place."], "notes_on_the_results": {"notes": ["Relaxed Er₂S₃: space group P2_1/m, 30 atoms in the primitive cell, 23.03 Å³ per atom, 6.21 g/cm³", "Neighbours: Er1 and Er3 have 6 S at 2.65 to 2.82 Å [ErS₆ octahedron, angles 77 to 108°]. Er2, Er4 and Er6 have 7 S at 2.66 to 2.94 Å. Er5 has 6 S at 2.60 to 2.79 Å [ErS₆ octahedron, angles 84 to 98°]. S1, S2 and S3 have 4 Er at 2.62 to 2.91 Å. S4 and S6 have 4 Er at 2.60 to 2.74 Å. S5 and S7 have 5 Er at 2.71 to 2.91 Å. S8 has 4 Er (2 at 2.66, 1 at 2.72 and 1 at 2.94 Å). S9 has 5 Er (1 at 2.75, 2 at 2.78 and 2 at 2.83 Å). The shortest Er–Er distance is 3.75 Å.", "Formation energy: −2.431 eV per atom, from hcp Er (space group P6_3/mmc, with weak ferromagnetic 5d moments in r²SCANh) and orthorhombic S₈ (space group Fddd).", "Magnetism: no moments. Er's 4f moment is left out, since its 4f electrons are held in the core.", "r²SCAN had relaxed the crystal to 23.08 Å³ per atom.", "Band gap (r²SCANh): 2.37 eV, direct, at Γ. On this structure r²SCAN's gap is 1.81 eV, and direct."]}, "run_times": {"this_calculation": ["The learned potential PET-OMat, first guess at the structure, which DFT may not use (30 atoms): 8 s on 4 vCPUs (Intel Xeon).", "Our DFT code, r²SCAN single point, 3 runs (30 atoms): from 11 s (60 k-points) to 28 s (16 k-points, spin-polarised) on 16 vCPUs (AMD EPYC), summing to 55 s.", "Our DFT code, r²SCAN single point (30 atoms, 10 k-points): 11 s on 4 vCPUs (AMD EPYC).", "Our DFT code, r²SCAN relaxation (30 atoms, 16 k-points, 6 steps): 23 s on 16 vCPUs (AMD EPYC).", "Our DFT code, r²SCANh relaxation (30 atoms, 10 k-points, 4 steps): 4.6 min on 32 vCPUs (AMD EPYC).", "Our DFT code, r²SCAN single point with band energies, 2 runs (30 atoms, 16 k-points): 6 s (bands at 5 k-points) and 17 s (bands at 52 k-points) on 16 vCPUs (AMD EPYC).", "Our DFT code, r²SCANh single point (30 atoms, 18 k-points): 1.7 min on 32 vCPUs (AMD EPYC).", "Together these used 3.8 vCPU-hours."]}}